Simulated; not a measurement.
{"formula": "Mn2FeGaO6", "space_group": "P1", "property": "lattice thermal conductivity", "of": {"temperature_K": 300}, "method": {"name": "the phonons' Boltzmann equation with three-phonon, four-phonon and isotope scattering but none by spins, and wave-like tunnelling between branches, on forces from r²SCAN+U", "program": "The DFT code, phono3py 4.13 and FourPhonon 1.3, with our own scripts for the force constants", "known_error": "In our test of r²SCAN near 300 K on 44 crystals that are bonded in three dimensions, it lay typically 13% above single crystals' measured values and 50% above polycrystals', and one in ten was off by a factor of 2. None of those was a metal or a magnet, or held hydrogen."}, "notes": ["The crystal is taken as perfectly ordered, and any mixing of its elements on one kind of site, as in a solid solution, would usually lower the conductivity, and greatly if their masses differ widely.", "The conductivity is a mean over directions, for the perfect lattice as it is at 0 K, whether or not that survives to this temperature.", "The force constants were fitted to the forces in 296 randomly displaced supercells, with Born charges found by perturbation theory with PBEsol+U, on the crystal as relaxed in that, with a U of 3.5 eV on Fe and 3.9 eV on Mn.", "The forces are those of the ferrimagnetic state that was calculated, at 0 K. Heat that the spins carry is left out, and so is their scattering of phonons. That scattering would lower the lattice's part, above all where the spins are disordered. In our test at 300 K, MnF₂, MnO and MnTe, and NiO and Fe₂O₃ with a U, came out at 0.7 to 1.4 times their measured conductivities, but Cr₂O₃ at 3.4 times.", "The strongest bonds set the cubic forces' share, which says little of a loosely held atom.", "The carriers' medians are weighted by the heat that each mode carries, and that of the free path needn't be the product of the other two. These medians follow whichever modes still carry the heat, so more scattering can raise them.", "Branches are counted from the lowest at each wavevector.", "The phonons' mesh has 1,089 wavevectors, and a listed mode's share of the heat is that of all its equivalent wavevectors together. The modes nearest Γ also stand for the longer waves that the mesh misses, so their shares, and those of the lowest frequencies, depend on the mesh.", "Tunnelling between branches is in the conductivity, and is left out of the shares of the heat and of the medians.", "An element's sites are numbered in the order in which the structure lists them.", "The heat capacity and the diffusivity too are the vibrations' alone.", "Wavevectors q are in the reciprocal axes of the conventional cell.", "The remaining notes are on the crystal's structure and ground state.", "In our tests on oxides, the gap in r²SCAN with a U missed measured ones by 0.5 eV on average, and was about as often too wide as too narrow.", "r²SCAN+U can choose the wrong magnetic order, or give one to a crystal that really has none."], "structure": {"cell": {"a": 5.02, "b": 5.072, "c": 5.347, "alpha": 64.99, "beta": 62.2, "gamma": 60.46}, "sites": [["Mn", "1a", 0, 0, 0], ["Mn", "1a", 0.4987, 0.4999, 0.4978], ["Fe", "1a", 0.7085, 0.7131, 0.8799], ["Ga", "1a", 0.1969, 0.2099, 0.3847], ["O", "1a", 0.1105, 0.4174, 0.685], ["O", "1a", 0.2822, 0.9218, 0.191], ["O", "1a", 0.3997, 0.7957, 0.7041], ["O", "1a", 0.592, 0.2897, 0.208], ["O", "1a", 0.807, 0.0916, 0.7152], ["O", "1a", 0.8877, 0.5823, 0.2224]], "relaxed_in": "r²SCAN+U (U = 1.7 eV on Mn and 2.5 eV on Fe)", "starting_structure": "a calculated one from the Alexandria database"}, "values": {"conductivity_W_per_m_K": 7.7, "conductivity_by_axis_W_per_m_K": {"a": 7.6, "b": 7.6, "c": 8.5}, "principal_conductivities_W_per_m_K": [6.8, 7.6, 8.8], "isotopically_pure_conductivity_W_per_m_K": 7.8, "conductivity_in_100_nm_grains_W_per_m_K": 5.3, "conductivity_by_axis_within_one_100_nm_grain_W_per_m_K": {"a": 5.3, "b": 5.3, "c": 5.5}, "frequency_below_which_heat_is_carried_in_100_nm_grains_cm-1": {"50%": 105, "90%": 265}, "percent_of_heat_by_the_lowest_three_branches_in_100_nm_grains": 72, "lattice_thermal_diffusivity_mm2_per_s": 2.5, "isochoric_heat_capacity_MJ_per_m3_K": 3.14, "heat_carriers": {"median_free_path_nm": 34, "median_speed_km_per_s": 3.8, "median_lifetime_ps": 7.2, "percent_of_heat_capacity_that_carries_half_the_heat": 0.69}, "frequency_below_which_heat_is_carried_cm-1": {"50%": 85, "90%": 231}, "percent_of_heat_by_frequency_cm-1": {"0 to 50": 17, "50 to 100": 44, "100 to 150": 20, "150 to 200": 5, "200 to 250": 6, "250 to 300": 3, "over 300": 5}, "percent_of_heat_by_branch": {"1": 17, "2": 35, "3": 29, "4": 2, "5": 1, "6": 2, "7 to 30": 14}, "modes_that_carry_the_most_heat": [{"branch": 3, "at": "q = (0, 0, 1/9)", "equivalent_wavevectors": 2, "frequency_cm-1": 60, "speed_km_per_s": 7.3, "lifetime_ps": 49, "percent_of_heat": 5.1}, {"branch": 3, "at": "q = (0, 1/11, 0)", "equivalent_wavevectors": 2, "frequency_cm-1": 51, "speed_km_per_s": 7.2, "lifetime_ps": 30, "percent_of_heat": 2.8}, {"branch": 3, "at": "q = (1/11, 1/11, 1/9)", "equivalent_wavevectors": 2, "frequency_cm-1": 62, "speed_km_per_s": 7.7, "lifetime_ps": 22, "percent_of_heat": 2.5}, {"branch": 2, "at": "q = (1/11, 0, 1/9)", "equivalent_wavevectors": 2, "frequency_cm-1": 36, "speed_km_per_s": 4.0, "lifetime_ps": 74, "percent_of_heat": 2.1}, {"branch": 3, "at": "q = (1/11, 0, 0)", "equivalent_wavevectors": 2, "frequency_cm-1": 57, "speed_km_per_s": 7.6, "lifetime_ps": 20, "percent_of_heat": 2.1}, {"branch": 2, "at": "q = (1/11, 1/11, 0)", "equivalent_wavevectors": 2, "frequency_cm-1": 34, "speed_km_per_s": 4.0, "lifetime_ps": 53, "percent_of_heat": 1.5}, {"branch": 1, "at": "q = (1/11, 1/11, 0)", "equivalent_wavevectors": 2, "frequency_cm-1": 31, "speed_km_per_s": 4.1, "lifetime_ps": 47, "percent_of_heat": 1.4}, {"branch": 3, "at": "q = (1/11, 1/11, 0)", "equivalent_wavevectors": 2, "frequency_cm-1": 57, "speed_km_per_s": 7.0, "lifetime_ps": 15, "percent_of_heat": 1.3}], "heat_capacity_weighted_anharmonic_linewidth_percent_of_frequency": 2.1, "cubic_forces_at_classical_thermal_displacements_percent_of_harmonic": 16, "four_phonon_percent_of_heat_carrying_phonons_scattering": 6, "tunnelling_percent_of_conductivity": 6}, "ground_state": {"method": "r²SCAN+U", "program": "dft", "energy_above_hull_meV_per_atom": 43, "magnetic_order": "ferrimagnetic"}, "notes_on_the_results": {"notes": ["The direction of the lowest principal value lies 19° from the normal to a and c.", "The conductivity would be 6% higher without four-phonon scattering, and unchanged in the relaxation-time approximation.", "Our own correction for the longest sound waves, which phono3py's mesh samples poorly, gives 13% of the conductivity.", "The grains' walls are taken to scatter every phonon. The conductivity in grains includes 0.51 W/(m K) of tunnelling, which was calculated again with the walls' scattering added to the modes' widths. The values by axis within one grain include tunnelling.", "Tunnelling isn't calculated again for the mean values without four-phonon scattering and with one isotope of each element, but is held at 0.50 W/(m K).", "By the fitted force constants, the lowest optical mode at Γ is 162 cm⁻¹, with 46% of its kinetic energy on Ga, 25% on Mn (17% on Mn2), 18% on Fe and 11% on O; and the lowest mode of the waves that double the cell, at q = (1/2, 0, 0), is 108 cm⁻¹, with 40% of its kinetic energy on Ga, 23% on Fe, 22% on Mn (15% on Mn1) and 14% on O. A mode can be low because its atoms are heavy, so these shares needn't show which atom is held most loosely.", "A separate calculation of its harmonic spectrum, by frozen waves, found no imaginary mode at its own wavevectors."]}, "run_times": {"this_property": ["Drawing of randomly displaced supercells: 4 s on 4 vCPUs (Intel Xeon).", "r²SCAN+U single point, 300 runs (spin-polarised): from 16 s (30 atoms, 60 k-points) to 4.4 min (50 atoms, 50 k-points) on 16 vCPUs, summing to 4.1 h.", "PBEsol+U single point, 4 runs (10 atoms, spin-polarised): from 8 s (48 k-points, light settings) to 24 s (100 k-points) on 4 vCPUs (Intel Xeon), summing to 54 s.", "PBEsol+U single point, 2 runs (10 atoms, spin-polarised): 16 s (384 k-points) and 24 s (448 k-points) on 16 vCPUs.", "PBEsol+U search for the lowest filling of the orbitals, 2 runs (10 atoms, 3×3×3 k-mesh, spin-polarised, light settings): 9 to 11 s each on 4 vCPUs (Intel Xeon).", "PBEsol+U relaxation (10 atoms, 180 k-points, spin-polarised, 6 steps): 12 s on 16 vCPUs (AMD EPYC).", "PBEsol+U single point with band energies, 3 runs (10 atoms, 448 k-points, spin-polarised): from 11 s (bands at 46 k-points) to 21 s (bands at 656 k-points) on 16 vCPUs, summing to 52 s.", "PBEsol+U DFPT permittivity and Born charges with their ground state (10 atoms, 448 k-points, further k-points of its own for the field's response, spin-polarised): 71 s on 16 vCPUs (AMD EPYC).", "phono3py and FourPhonon, phonon Boltzmann transport with three-phonon scattering and randomly sampled four-phonon processes, after a fit of force constants to given forces (10 atoms, 1,089 three-phonon q-points): 19 min on 16 vCPUs (Intel Xeon).", "Together these used 72 vCPU-hours."]}}